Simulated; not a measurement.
{"formula": "Ni2Sc2O7", "space_group": "Fd-3m", "property": "electronic permittivity and Born charges", "method": {"name": "HSE06 perturbation theory, with the ions held, on the structure from r²SCAN+U (U = 2.4 eV on Ni)", "program": "dft", "known_error": "In our tests of HSE06 on 19 crystals without moments, the electronic permittivity was typically 2% from the measured one, and at worst 35% too low."}, "notes": ["The indices and the reflectance, at normal incidence, hold well below the gap and above the vibrations, and the polarisability is by Clausius and Mossotti's relation.", "Tensors have x along a and y in the plane of a and b, and a Born tensor is that of the atom at its site's listed position, with a row for each direction of the field. An element's sites are numbered in the structure's order.", "The structure's stability wasn't tested in HSE06.", "The remaining notes are on the crystal's structure and ground state.", "In a compound of low-spin Fe, Co or Ni without moments, the gap in r²SCAN+U can be too wide as well as too narrow."], "caution": "Some of these results are doubtful; see the notes after them.", "structure": {"origin_choice": 2, "cell": {"a": 9.452}, "sites": [["Ni", "16c", 0, 0, 0], ["Sc", "16d", 0.5, 0.5, 0.5], ["O", "8b", 0.375, 0.375, 0.375], ["O", "48f", 0.3351, 0.125, 0.125]], "relaxed_in": "r²SCAN+U (U = 2.4 eV on Ni)", "starting_structure": "a guess, made by putting other elements into another crystal's structure, and relaxing or resizing it with learned potentials"}, "values": {"electronic_permittivity": 8.62, "refractive_index": 2.94, "principal_refractive_indices": [2.935, 2.935, 2.935], "birefringence": 0.0, "reflectance_below_the_gap": 0.242, "electronic_polarisability_Å3_per_formula_unit": 18.1, "electronic_permittivity_tensor": [[8.62, 0, 0], [0, 8.62, 0], [0, 0, 8.62]], "born_charges_e": [{"site": "Ni", "mean": 3.14, "tensor": [[3.14, -0.76, -0.76], [-0.76, 3.14, -0.76], [-0.76, -0.76, 3.14]]}, {"site": "Sc", "mean": 3.84}, {"site": "O1", "mean": -2.65}, {"site": "O2", "mean": -1.89, "tensor": [[-1.1, 0, 0], [0, -2.28, 1.2], [0, 1.2, -2.28]]}]}, "ground_state": {"method": "r²SCAN+U", "program": "dft", "energy_above_hull_meV_per_atom": 43, "magnetic_order": "none"}, "notes_on_the_results": {"notes": ["Where the gap without exact exchange is narrow or closed, as it is here, HSE06's electronic permittivity can be far off."]}, "run_times": {"this_property": ["HSE06 single point (22 atoms, 4×4×4 k-mesh): 42 s on 16 vCPUs (AMD EPYC).", "HSE06 DFPT permittivity and Born charges with their ground state (22 atoms, 4×4×4 k-mesh, 6×6×6 k-mesh for the field's response in a reduced basis, 2×2×2 k-mesh for the exact exchange in that response): 9.3 min on 16 vCPUs (AMD EPYC).", "Together these used 2.7 vCPU-hours."]}}